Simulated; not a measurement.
{"formula": "TmCuAs2", "space_group": "P4/nmm", "property": "surface energy and work function", "of": {"face": "(1 0 0)", "termination": "TmCuAs2, with TmCuAs2 at 1.92 Å beneath it as cut"}, "method": {"name": "r²SCAN on a slab", "program": "our DFT code", "known_error": "In our r²SCAN tests, work functions were 0.2 eV too low on average and up to 0.7 (37 faces of 16 crystals), and five elements' mean surface energies within 21% of measurement; compounds' are untested."}, "notes": ["The surface stress is rough: in our test on one face of a metal, it went from 0.8 to 1.9 N/m with the mesh and the thickness.", "The slab is bare and stoichiometric. A learned potential (PET-OMat) chose its cut and starting positions, from which r²SCAN relaxed it. A reconstruction may have been missed, and no other thickness was tried.", "The remaining notes are on the crystal's structure and ground state.", "Tm is calculated as trivalent, with its 4f electrons held in the core, so their moment and levels are left out. Its PAW file is pslibrary's, regenerated with an added f projector that was set by agreement with VASP."], "values": {"surface_energy_J_per_m2": 1.26, "work_function_eV": 4.11, "tensile_surface_stress_averaged_over_directions_N_per_m": 0.4, "outer_atoms_move_out_from_slab_middle_A": {"Tm": -0.27, "Cu": -0.34, "As": {"least": 0.06, "greatest": 0.25}}}, "structure": {"origin_choice": 2, "cell": {"a": 3.846, "c": 9.772}, "sites": [["Tm", "2c", 0.25, 0.25, 0.2651], ["Cu", "2a", 0.75, 0.25, 0], ["As", "2b", 0.75, 0.25, 0.5], ["As", "2c", 0.25, 0.25, 0.838]], "relaxed_in": "r²SCAN", "starting_structure": "a measured one from the Crystallography Open Database", "slab": {"atoms": 24, "thickness_A": 11.5, "surface_cell": {"a": 3.85, "b": 9.77, "gamma": 90.0}}}, "ground_state": {"method": "r²SCAN", "program": "our DFT code", "energy_above_hull_meV_per_atom": 0, "magnetic_order_without_4f_moments": "none"}, "notes_on_the_results": {"notes": ["The cut breaks 16.0 Tm–As (2.90 to 2.99 Å), 5.3 As–As (2.72 Å), 5.3 Cu–As (2.49 Å), 5.3 Cu–Cu (2.72 Å) and 5.3 Tm–Cu (3.23 Å) bonds per nm², for the two new faces together."]}, "run_times": {"this_property": ["The learned potential PET-OMat, first guess at the structure, which DFT may not use (8 atoms): 9 s on 4 vCPUs (AMD EPYC).", "The learned potential PET-OMat, screening and relaxations of candidate slabs, 3 runs (at most 112 atoms): from 22 s (1 face) to 3.0 min (12 faces) on 16 vCPUs, summing to 3.8 min.", "Our DFT code, r²SCAN relaxation in a fixed cell, 3 runs (cell with vacuum): from 42 s (24 atoms, 40 k-points, 7 steps) to 3.2 min (32 atoms, 30 k-points, 7 steps) on 16 vCPUs, summing to 4.9 min.", "Our DFT code, r²SCAN single point, 4 runs: from 24 s (16 atoms, 840 k-points) to 92 s (32 atoms, 120 k-points, cell with vacuum) on 16 vCPUs, summing to 3.3 min.", "Our DFT code, r²SCAN single point, 2 runs (8 atoms): 61 s (1,530 k-points) and 88 s (1,650 k-points) on 4 vCPUs (Intel Xeon).", "Together these used 3.4 vCPU-hours.", "These runs were for 3 cuts of its faces together."]}}